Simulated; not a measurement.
{"formula": "Cr2Ti3Nb(PO4)6", "space_group": "P1", "property": "magnetic ground state among collinear orders", "method": {"name": "r²SCAN+U (U = 1 eV on Cr and 1.4 eV on Ti)", "program": "dft", "known_error": "On oxides and halides with a U in our tests, it told rightly whether a magnet has a net moment or is an antiferromagnet in 158 of 184, missed measured ordered moments by 0.3 μB on average, and gave an order to 10 of 11 that really have none. Its competing phases and elements may have used any of our builds. Put on one zero, their energies agreed within 0.13 meV per atom in nine of ten, but about one magnetic run in fifty ended in another state."}, "notes": ["The moments are spins alone, and a site's is that within a sphere whose radius is about 0.4 of its atom's shortest bond.", "A label such as Cr2 counts that element's sites, in the structure's order.", "In our tests on oxides, the gap in r²SCAN with a U missed measured ones by 0.5 eV on average, and was about as often too wide as too narrow.", "With a U, an order of the d orbitals can distort a crystal far more than it really does."], "caution": "Some of these results are doubtful; see the notes after them.", "values": {"magnetic_order": "antiferromagnetic", "kind_of_order_is_decided_in_this_method": false, "net_moment_μB_per_formula_unit": 0.0, "site_moments_μB": {"Cr2": [3.22, -3.22], "Cr1": [3.24, -3.24], "Ti2": [0.69, -0.69], "Ti1": [0.7, -0.7], "Ti3": [0.64, -0.64], "Nb": [0.04, -0.04]}, "list_of_orders": [{"order": "the ground state's order (spins opposed in all of the Cr1–Ti3 pairs at 3.01 Å, none of the Cr2–Ti3 pairs at 4.98 Å, all of the Cr1–Ti2 pairs at 5.00 Å and all of the Cr2–Ti1 pairs at 5.02 Å)", "energy_meV_per_magnetic_atom": -22}, {"order": "spins opposed in all of the Cr1–Ti3 pairs at 3.01 Å, none of the Cr2–Ti3 pairs at 4.98 Å, all of the Cr1–Ti2 pairs at 5.00 Å and none of the Cr2–Ti1 pairs at 5.02 Å", "energy_meV_per_magnetic_atom": -21}, {"order": "spins opposed in all of the Cr1–Ti3 pairs at 3.01 Å, all of the Cr2–Ti3 pairs at 4.98 Å, none of the Cr1–Ti2 pairs at 5.00 Å and all of the Cr2–Ti1 pairs at 5.02 Å", "energy_meV_per_magnetic_atom": -21}, {"order": "Cr opposed to Ti (spins opposed in all of the Cr1–Ti3 pairs at 3.01 Å, all of the Cr2–Ti3 pairs at 4.98 Å, all of the Cr1–Ti2 pairs at 5.00 Å and all of the Cr2–Ti1 pairs at 5.02 Å)", "energy_meV_per_magnetic_atom": -20}, {"order": "parallel spins", "energy_meV_per_magnetic_atom": 0}]}, "structure": {"cell": {"a": 8.477, "b": 8.494, "c": 8.724, "alpha": 118.39, "beta": 91.78, "gamma": 118.54}, "sites": [["Cr", "1a", 0, 0, 0], ["Cr", "1a", 0.4984, 0.0053, 0.509], ["Ti", "1a", 0.1442, 0.7123, 0.8586], ["Ti", "1a", 0.3556, 0.2862, 0.6426], ["Ti", "1a", 0.8619, 0.2856, 0.1423], ["Nb", "1a", 0.646, 0.7093, 0.3548], ["P", "1a", 0.0518, 0.7917, 0.2478], ["P", "1a", 0.2551, 0.5136, 0.4646], ["P", "1a", 0.4501, 0.2036, 0.961], ["P", "1a", 0.5522, 0.7884, 0.0328], ["P", "1a", 0.7532, 0.4785, 0.5363], ["P", "1a", 0.956, 0.2035, 0.7486], ["O", "1a", 0.0083, 0.5714, 0.1792], ["O", "1a", 0.0518, 0.8313, 0.0933], ["O", "1a", 0.0988, 0.3441, 0.2753], ["O", "1a", 0.1056, 0.1733, 0.6762], ["O", "1a", 0.2026, 0.6363, 0.6206], ["O", "1a", 0.2422, 0.9646, 0.4089], ["O", "1a", 0.2558, 0.0399, 0.9535], ["O", "1a", 0.3311, 0.401, 0.5011], ["O", "1a", 0.3943, 0.8203, 0.0081], ["O", "1a", 0.4168, 0.6912, 0.4395], ["O", "1a", 0.4338, 0.1821, 0.777], ["O", "1a", 0.5026, 0.4307, 0.1236], ["O", "1a", 0.5093, 0.5723, 0.883], ["O", "1a", 0.5784, 0.8166, 0.2248], ["O", "1a", 0.5911, 0.3071, 0.5561], ["O", "1a", 0.6077, 0.1793, 0.0034], ["O", "1a", 0.6831, 0.5949, 0.486], ["O", "1a", 0.7483, 0.9655, 0.0531], ["O", "1a", 0.7562, 0.0226, 0.5861], ["O", "1a", 0.8125, 0.367, 0.3814], ["O", "1a", 0.8896, 0.807, 0.3205], ["O", "1a", 0.9093, 0.6606, 0.7232], ["O", "1a", 0.9428, 0.1655, 0.9059], ["O", "1a", 0.9866, 0.4167, 0.8071]], "relaxed_in": "r²SCAN+U (U = 1 eV on Cr and 1.4 eV on Ti)", "starting_structure": "a calculated one from the Materials Project"}, "ground_state": {"method": "r²SCAN+U", "program": "dft", "energy_above_hull_meV_per_atom": 46}, "notes_on_the_results": {"notes": ["By their coarse meshes of k-points, the list's energies can be several meV off.", "The crystal's relaxation began in space group R3 with 36 atoms in the primitive cell, and didn't keep that symmetry.", "The magnetic order is undecided, since the lowest states are too close to rank with confidence. One of them has a net moment of 1.0 μB per formula unit, and the values are for another. Spins are opposed in all of the Cr2–Ti2 pairs at 2.95 Å and in all of the Cr1–Ti3 pairs at 2.96 Å.", "This is the lowest state found from 32 collinear starts. The list's distances and energies, per Cr or Ti atom, are from rougher runs with fewer k-points, on the structure relaxed from parallel spins. With the two compared states relaxed and with the full k-points, this state lies 27 meV per Cr or Ti atom below parallel spins. The gap depends on the order: in r²SCAN+U and on the same k-points, another state, with a net moment of 1.0 μB per formula unit, has a gap that is 0.06 eV wider. The list leaves out further states, from −21 up.", "The electrons with a U may settle in several states, and this is the lowest that a search found in this cell. The orbitals with a U have less symmetry than the starting structure, and the atoms were free to follow. A run that starts from free atoms' orbitals, with high parallel spins, ends instead in a metal. That lies 12 meV per atom above the lowest state that a search of the orbitals finds, with both on a starting guess that a learned potential had relaxed and DFT hadn't."]}}